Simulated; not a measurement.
{"formula": "Y3Rh2Cu", "space_group": "P4/mmm", "property": "relaxed structure and formation energy", "method": {"name": "r²SCAN", "program": "dft", "known_error": "On alloys and other crystals with few anions or none in our tests, it missed measured formation enthalpies by 0.05 eV per atom and volumes by 1.5% on average. Its competing phases and elements may have used any of our builds. Put on one zero, their energies agreed within 0.13 meV per atom in nine of ten, but about one magnetic run in fifty ended in another state."}, "notes": ["A learned potential took the relaxation's first steps, and DFT finished it. No distortion of lower symmetry was looked for, except any that an order of spins or orbitals brings, so the crystal may be unstable against one.", "The hull is built from a list of measured and predicted phases of these elements, in the same method. Most of those were relaxed by a learned potential and then loosely by DFT, which in a few left the potential's cell as it was.", "In our tests the cohesive energies of 22 transition metals missed by 0.4 eV per atom on average, and a compound carries its elements' errors in proportion.", "The states at the Fermi level are averaged over about 0.1 eV.", "A label such as Y1 counts that element's sites, in the structure's order.", "The formation energy is relative to hcp Y (ferromagnetic in r²SCAN, unlike the real metal; the moments lower that metal by about 40 meV per Y atom), fcc Rh and fcc Cu."], "caution": "Some of these results are doubtful; see the notes after them.", "values": {"formation_energy_eV_per_atom": -0.657, "energy_above_hull_meV_per_atom": 24, "cohesive_energy_eV_per_atom": 5.18, "band_gap_eV": 0.0, "states_at_fermi_level_per_eV_per_atom": 0.62, "unenhanced_sommerfeld_coefficient_mJ_per_K2_per_mol_of_atoms": 1.45, "density_g_per_cm3": 7.32, "volume_Å3_per_atom": 20.26, "magnetic_order": "none", "dimensions_of_bonding": 3, "is_polar": false, "nearest_neighbours_Å": {"Y–Rh": 2.95, "Y–Cu": 3.0}, "neighbours": {"Y1": "8 Rh at 2.97 Å and 6 Y (4 at 3.41 and 2 at 3.43 Å)", "Y2": "4 Rh at 2.95 Å, 4 Cu at 3.00 Å and 6 Y (4 at 3.41, 1 at 3.43 and 1 at 3.58 Å)", "Rh": "8 Y (4 at 2.95 and 4 at 2.97 Å), 5 Rh (4 at 3.41 and 1 at 3.46 Å) and 1 Cu at 3.49 Å", "Cu": "8 Y at 3.00 Å, 4 Cu at 3.41 Å and 2 Rh at 3.49 Å"}, "lowest_mixture_of_other_formulas": [{"formula": "Y2RhCu", "space_group": "P2_1/m", "share_of_atoms": 0.667, "formation_energy_eV_per_atom": -0.583, "structure_is_from": "OQMD"}, {"formula": "YRh", "space_group": "Pm-3m", "share_of_atoms": 0.333, "formation_energy_eV_per_atom": -0.874, "structure_is_from": "the Materials Project"}], "energy_above_that_mixture_meV_per_atom": 24}, "structure": {"cell": {"a": 3.412, "c": 10.446}, "sites": [["Y", "1a", 0, 0, 0], ["Y", "2g", 0, 0, 0.3285], ["Rh", "2h", 0.5, 0.5, 0.1656], ["Cu", "1d", 0.5, 0.5, 0.5]], "relaxed_in": "r²SCAN", "before_relaxation": {"source": "a calculated one from the Open Quantum Materials Database", "space_group": "P4/mmm", "cell": {"a": 3.436, "c": 10.433}, "sites": [["Y", "1a", 0, 0, 0], ["Y", "2g", 0, 0, 0.3282], ["Rh", "2h", 0.5, 0.5, 0.1659], ["Cu", "1d", 0.5, 0.5, 0.5]]}}, "notes_on_the_results": {"notes": ["Another structure of this formula, one from Alexandria in space group P-3m1, lies 8 meV per atom below the crystal. That structure has a formation energy of −0.664 eV per atom and 20.2 Å³ per atom, and is listed with 12 atoms in its primitive cell. On its own mesh of k-points, that structure's gap is zero in r²SCAN.", "No lower state came from starting with parallel or opposed spins."]}, "run_times": {"relaxation_and_ground_state": ["The learned potential PET-MAD, first guess at the structure, which DFT may not use (6 atoms): 12 s on 4 vCPUs (AMD EPYC).", "r²SCAN single point, 11 runs: from 6 s (6 atoms, 256 k-points, light settings) to 22 s (12 atoms, 128 k-points, spin-polarised, light settings) on 4 vCPUs, summing to 2.4 min.", "r²SCAN relaxation (6 atoms, 324 k-points, 4 steps): 12 s on 4 vCPUs (AMD EPYC).", "r²SCAN relaxation (6 atoms, 726 k-points, 4 steps): 8 s on 16 vCPUs (AMD EPYC).", "r²SCAN single point with band energies (6 atoms, 384 k-points, bands at 196 k-points): 16 s on 4 vCPUs (Intel Xeon).", "Together these used 14 vCPU-minutes."]}}